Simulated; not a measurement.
{"formula": "K2Np2VS6", "space_group": "C2/m", "property": "effective masses", "method": {"name": "r²SCAN+rVV10 without spin–orbit coupling or phonons, as the bare bands' conductivity masses, averaged over each edge's carriers at 300 K", "program": "The DFT code and BoltzTraP2 26.3.1"}, "notes": ["A carrier's mass is the harmonic mean over directions.", "The distance to the next band is the least at one k-point, among the states within 0.1 eV of the edge.", "A density-of-states mass is that of one band with both spins which would hold as many carriers.", "The moments are held in their order, which a real crystal may have lost at 300 K. Another order, even of nearly the same energy, can halve or double a heavy mass.", "Values are capped at 50 mₑ. A heavier mass is only rough, and the interpolation's noise can make it far too light.", "In reality an actinide's 5f bands are much changed by spin–orbit coupling and by correlation, which are left out, so the figures for any edge that is made of them are only a rough guide.", "Coordinates of k are in the reciprocal axes of the conventional cell.", "The remaining notes are on the crystal's structure and ground state.", "A partly filled 5f shell has several states in r²SCAN, and a calculation can end in one that is up to 0.1 eV per atom above the lowest, with another gap and another ranking of the magnetic orders.", "The ground state's moments on neptunium are the spins alone, without the orbital moments that spin–orbit coupling brings. The real moments on neptunium, and their order, may be quite different, or they may vanish.", "r²SCAN puts the filled 5f levels of neptunium too high and the empty ones too low, so the real gap may be much wider than r²SCAN's.", "r²SCAN+rVV10 can choose the wrong magnetic order, or give one to a crystal that really has none."], "caution": "Some of these results are doubtful; see the notes after them.", "structure": {"cell": {"a": 6.729, "b": 11.522, "c": 7.758, "beta": 106.84}, "sites": [["K", "4g", 0, 0.1686, 0], ["Np", "4h", 0, 0.3335, 0.5], ["V", "2c", 0, 0, 0.5], ["S", "4i", 0.2486, 0, 0.3063], ["S", "8j", 0.2248, 0.1588, 0.6953]], "relaxed_in": "r²SCAN+rVV10", "starting_structure": "a calculated one from the Alexandria database"}, "values": {"electron_mass_mₑ": 11, "electron_masses_by_direction_mₑ": {"along b": 7.3, "along a": 7.9, "normal to the ab plane": "over 50"}, "electron_density_of_states_mass_mₑ": 11, "effective_density_of_conduction_states_at_300_K_per_cm3": 9.1e+20, "conduction_bottom_at": "zone-boundary point k = (0, 0, 0.5)", "distance_to_the_next_conduction_band_of_its_spin_eV": 0.0, "distance_to_the_conduction_bottom_of_the_other_spin_eV": 0.87, "hole_mass_mₑ": 9.0, "hole_masses_by_direction_mₑ": {"along b": 6.8, "at 5° from a": 8.1, "at 5° from the normal to the ab plane": 16}, "hole_density_of_states_mass_mₑ": 4.6, "effective_density_of_valence_states_at_300_K_per_cm3": 2.5e+20, "valence_top_at": "zone-boundary point k = (0, 0, 0.5)", "distance_to_the_next_valence_band_of_its_spin_eV": 0.1, "distance_to_the_valence_top_of_the_other_spin_eV": 1.63}, "ground_state": {"method": "r²SCAN+rVV10", "program": "dft", "energy_above_hull_meV_per_atom": 46, "magnetic_order": "ferromagnetic", "kind_of_order_is_decided_in_this_method": false}, "notes_on_the_results": {"notes": ["Electrons, whose edge lies at the zone-boundary point k = (0, 0, 0.5): 7.34 mₑ along b, 7.93 along a and 270 normal to the ab plane, with a harmonic mean of 11.3. Their density-of-states mass, that of one band with both spins which would hold as many carriers as all their valleys do, is 10.9 mₑ. At the edge's own wavevector, the next band of its spin lies 0.02 eV higher. Among the states within 0.1 eV of the edge, that vertical distance falls to zero. The other spin's edge lies about 0.87 eV higher.", "The gap of these bands, 0.42 eV, is well under HSE06's, 1.49, so their edges may be other states than the real ones, or have other shapes.", "The real crystal may be a metal, without these band edges.", "The remaining notes are on the crystal's structure and ground state.", "The magnetic order is undecided, since the lowest states are too close to rank with confidence."], "on_the_method": {"known_error": "We have no test on magnets or on bands as narrow as its electrons' and holes', whose masses depend strongly on the functional, and whose real carriers often hop as small polarons."}}, "run_times": {"this_property": ["r²SCAN+rVV10 single point with band energies, 4 runs (11 atoms, 192 k-points, spin-polarised): from 85 s (bands at 55 k-points) to 2.9 min (bands at 320 k-points) on 16 vCPUs (Intel Xeon), summing to 9.9 min.", "BoltzTraP2, band interpolation and Boltzmann transport (11 atoms, 8 bands, 307 irreducible k-points): 5 s on 4 vCPUs (Intel Xeon).", "Together these used 2.6 vCPU-hours."]}}